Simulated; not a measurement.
{"formula": "AuSn", "space_group": "P6_3/mmc", "property": "dilute substitutional solute", "of": {"solute": "Ag"}, "method": {"name": "r²SCAN supercell, relaxed in a fixed cell and corrected for its strain", "program": "dft", "known_error": "In pure non-magnetic metals, plain r²SCAN missed 22 measured heats of solution by 0.13 eV on average and up to 0.5, 32 changes of volume by 0.6 Å³ and up to 3.8, with transition metals' the worst, and 18 bindings with a vacancy by 0.07 eV and up to 0.2, and all three heats at saturation were 0.3 to 0.7 eV too high; no compound was checked."}, "notes": ["One atom of Ag took the place of one of Sn or Au in a supercell of 48 atoms that repeats every 10.4 Å, and the atoms were relaxed in the fixed cell. Each of two unlike sites was calculated.", "No site between the atoms was calculated. Each relaxation kept its starting symmetry, so a lower form with less would have been missed. Zero-point motion and the entropy of vibrations are left out.", "The values leave out spin–orbit coupling."], "values": {"replaces": "Sn", "heat_of_solution_from_its_element_eV": 0.04, "chemical_potential_of_the_replaced_atom_for_that_heat_from_its_element_eV": -0.26, "replaces_at_saturation": "Au", "heat_of_solution_at_saturation_eV": 0.17, "change_of_volume_Å3_per_solute_atom": -7.4}, "structure": {"cell": {"a": 4.355, "c": 5.602}, "sites": [["Au", "2a", 0, 0, 0], ["Sn", "2c", "1/3", "2/3", 0.25]], "relaxed_in": "r²SCAN", "starting_structure": "a measured one from the Crystallography Open Database"}, "ground_state": {"method": "r²SCAN", "program": "dft", "energy_above_hull_meV_per_atom": 0, "magnetic_order": "none"}, "notes_on_the_results": {"notes": ["Its heat of solution on Sn is 0.04 eV, counted from fcc Ag (space group Fm-3m). That is for the growth of the host that favours the solute most, with a chemical potential, counted from the element at 0 K, of −0.26 eV for Sn, in equilibrium with elemental Au. It would be 0.17 eV on Au, in the growth that favours each. At saturation the heat on Au is 0.17 eV, with chemical potentials, counted from the elements at 0 K, of 0.00 eV for Ag and −0.21 eV for Au, in equilibrium with elemental Ag and solid Au₂Sn₃ from our own calculations. The higher that is, the less dissolves.", "Relaxing moves the nearest atoms: 6 Au by 0.01 Å inwards on average. By the cell's stress and the host's bulk modulus, each atom of Ag would shrink the crystal by 7.4 Å³, or 32% of a mean atom's volume. The Ag has next to no moment."]}, "run_times": {"this_property": ["Choice of a supercell: 3 s on 16 vCPUs (Intel Xeon).", "r²SCAN single point, 3 runs (4 atoms, 1,536 k-points): 12 to 15 s each on 4 vCPUs (AMD EPYC), summing to 41 s.", "r²SCAN single point, 4 runs (48 atoms): from 37 s (3×3×3 k-mesh, spin-polarised) to 1.8 min (128 k-points) on 16 vCPUs (AMD EPYC), summing to 4.7 min.", "r²SCAN relaxation in a fixed cell, 4 runs (48 atoms, 3×3×3 k-mesh): from 25 s (4 steps) to 82 s (5 steps) on 16 vCPUs (AMD EPYC), summing to 3.4 min.", "Together these used 2.2 vCPU-hours.", "Its runs, timed or not, include those on the perfect crystal, but not any shared ones behind its elements' energies and its competing phases."]}}